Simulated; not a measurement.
{"formula": "AtI", "space_group": "Cmcm", "property": "refractive index and optical absorption", "method": {"name": "r²SCAN+rVV10 by independent particles, moved to HSE06's gap, without excitons, local fields, phonons or spin–orbit coupling", "program": "dft", "known_error": "In our tests on 54 crystals with direct gaps over 1.2 eV, it missed the refractive index measured below the gap by 3% on average, while Abbe numbers were about a quarter too high, and absorption near the edge was often only half the measured."}, "notes": ["Local fields would lower the index and the absorption most for light polarised perpendicular to its chains. If p, d or f levels of At and I form a band edge, spin–orbit coupling mixes them, which can brighten a weak or forbidden transition, though not one that parity forbids, and can shrink the spread between polarisations.", "The onsets share the error of HSE06's gap. We have no test against measurement on compounds of Po or At, and in our tests on 56 of Tl, Pb or Bi, HSE06 without spin–orbit coupling missed the measured gap by 0.5 eV on average, and was usually too wide.", "Coordinates of k are in the reciprocal axes of the conventional cell.", "The remaining notes are on the crystal's structure and ground state.", "Nearly all the compounds of At from which the hull is built are copies of like elements' compounds, so a missing competing phase is likelier than usual.", "Spin–orbit coupling, left out unless a result names it, is strong in At. In our r²SCAN tests it raised four astatides' formation energies by 0.2 eV per At atom, lowered KAtF₄'s by as much, and narrowed the astatides' gaps by up to 0.9 eV.", "The gap of a halide in r²SCAN+rVV10 is typically 25 to 35% too narrow, by our tests.", "With spin–orbit coupling a gap in r²SCAN+rVV10 is usually too narrow, so it needn't be nearer the real one than the gap without."], "caution": "Some of these results are doubtful; see the notes after them.", "structure": {"cell": {"a": 7.255, "b": 5.055, "c": 9.56}, "sites": [["At", "4a", 0, 0, 0], ["I", "4c", 0, 0.3577, 0.25]], "relaxed_in": "r²SCAN+rVV10", "starting_structure": "a guess, made by putting other elements into another crystal's structure, with its cell estimated from like compounds, by learned potentials and a fit to DFT's volumes"}, "values": {"refractive_index_at_long_wavelengths": 2.87, "electronic_permittivity": 8.22, "refractive_index_at_589_nm": 3.7, "refractive_index_at_589_nm_by_polarisation": {"along a": 2.06, "along b": 3.69, "along c": 4.82}, "birefringence_at_long_wavelengths": 1.634, "birefringence_at_589_nm": 2.76, "abbe_number": null, "onset_of_direct_absorption_at_1_per_μm_eV": 2.27, "onset_above_band_gap_eV": 0.53, "onset_of_direct_absorption_at_10_per_μm_eV": 2.46, "direct_absorption_at_589_nm_per_μm": 0.031, "efficiency_of_an_ideal_solar_cell_0.5_μm_thick_by_direct_absorption_percent": 12.8}, "ground_state": {"method": "r²SCAN+rVV10", "program": "dft", "energy_above_hull_meV_per_atom": 0, "magnetic_order": "none"}, "notes_on_the_results": {"notes": ["Every transition is moved up by 0.60 eV, which makes the least direct gap 2.08 eV, as in HSE06. The band gap in HSE06 is 1.75 eV, and without phonons nothing is absorbed between the two.", "The transition across r²SCAN+rVV10's least direct gap, at a point near k = (1, 0.17, 0), is forbidden or nearly so: its Kane energy 2|p|²/m is under 0.01 eV. The first transition at that point whose mean Kane energy is 1 eV or more lies 0.86 eV higher.", "Some polarisation reaches 1 per μm at 2.20 eV, and at 2.42 eV all of them do, a spread of 0.22 eV. By axis, it is first reached at 2.20 eV along a, 2.25 eV along b and 2.42 eV along c.", "Up to 9 eV, the mean ε₂, smoothed by 0.1 eV, has peaks of 20 at 2.7 eV, 11 at 3.9 eV and 7.6 at 8.4 eV.", "Light of 589 nm lies above the direct gap, so the index there is the real part of a complex one, which we haven't tested and which can change fast with the wavelength. The mean index rises by 2.0156 from 656 to 486 nm, for an Abbe number of 1.3, which doesn't count, since the crystal absorbs at or near those wavelengths.", "Sunlight (AM1.5G) offers 21.1 mA/cm² above the band gap of 1.75 eV, of which a film 500 nm thick on a mirror, with no reflection at its front, absorbs 9.7 by direct transitions. With only the radiative loss of a perfect absorber with that gap, a film's efficiency would be 12.8%. With so indirect a gap a real film also absorbs with a phonon's help, as silicon does, and could be far more efficient.", "Spin–orbit coupling, which is left out, narrows the least direct gap by 0.14 eV, and may move the onsets by as much. A solar cell's efficiency could be far from this one.", "The remaining notes are on the crystal's structure and ground state.", "Rough estimates put some other structures of this formula higher. They rest partly on a stored DFT result in the DFT code's r²SCAN, shifted by a fit to the scale of the DFT code's r²SCAN+rVV10, and partly on a structure that a learned potential relaxed, and DFT didn't."]}, "run_times": {"this_property": ["HSE06 single point with band energies (4 atoms, 108 k-points, bands at 11 k-points): 21 s on 16 vCPUs (AMD EPYC).", "r²SCAN+rVV10 single point with independent-particle optics, 2 runs (4 atoms, 96 k-points): 10 s (1 k-point for the optics, 9 empty bands) and 3.0 min (30 empty bands, k·p interpolation between the k-points) on 4 vCPUs (AMD EPYC).", "Together these used 18 vCPU-minutes."]}}